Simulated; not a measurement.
{"formula": "In7Al", "space_group": "Fm-3m", "property": "plasma frequency and Fermi velocity", "method": {"name": "r²SCAN", "program": "The DFT code and BoltzTraP2 26.3.1", "known_error": "In our tests on 28 metals, its plasma frequencies missed the measured ones by 13% in the median and were mostly too high, most of all in the magnets Fe and FeSn, at 1.7 and 2.6 times the measured."}, "notes": ["BoltzTraP2 interpolated the bands from 624 irreducible k-points. The sums over the Fermi surface are at 300 K, without spin–orbit coupling. The plasma frequency is Drude's, unscreened. All electrons are taken to have one mean free path λ, which isn't calculated. Correlations that make electrons heavier are left out."], "values": {"plasma_frequency_eV": 10.48, "rms_fermi_velocity_1e5_m_per_s": 15.3, "resistivity_times_mean_free_path_1e-16_ohm_m2": 7.3}, "structure": {"cell": {"a": 9.294}, "sites": [["In", "4a", 0, 0, 0], ["In", "24d", 0, 0.25, 0.25], ["Al", "4b", 0.5, 0.5, 0.5]], "relaxed_in": "r²SCAN", "starting_structure": "a calculated one from the Alexandria database"}, "ground_state": {"method": "r²SCAN", "program": "dft", "energy_above_hull_meV_per_atom": 89, "magnetic_order": "none"}, "notes_on_the_results": {"notes": ["On their own k-mesh, these sums have 0.45 states per eV and atom at the Fermi level."]}, "run_times": {"this_property": ["r²SCAN single point with band energies, 3 runs (8 atoms, 6×6×6 k-mesh): from 7 s (bands at 20 k-points) to 19 s (bands at 104 k-points) on 4 vCPUs (AMD EPYC), summing to 36 s.", "r²SCAN single point with band energies, 6 runs (8 atoms, 6×6×6 k-mesh): from 7 s (bands at 249 k-points) to 15 s (bands at 320 k-points) on 16 vCPUs (AMD EPYC), summing to 68 s.", "BoltzTraP2, band interpolation and Boltzmann transport, 5 runs (8 atoms): from 12 s (8 bands, 45 irreducible k-points) to 15 s (8 bands, 624 irreducible k-points) on 4 vCPUs (AMD EPYC), summing to 64 s.", "Together these used 25 vCPU-minutes."]}}